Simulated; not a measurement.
{"formula": "PdCuZn", "space_group": "P2_1/m", "property": "Bader charges", "method": {"name": "r²SCAN, with Bader's analysis of the density", "program": "our DFT code", "known_error": "In our tests on over 100 crystals, our DFT code's and VASP's mean charges of an element differed by 0.01 e in the median, and by about 0.3 e at most, in perchlorates, where our DFT code's match a calculation with all the electrons."}, "notes": ["A Bader charge is not an oxidation state: in a salt it's usually smaller, and in an alloy it also counts how the atoms share the space.", "Our own script averages the atoms' charges, and gives any maximum of the density on a bond between two like atoms of a non-metal or metalloid to those atoms.", "Electrons between the atoms, as in an electride, count as an atom's unless the density has a maximum there."], "values": {"mean_charges_e": {"Pd": -0.47, "Cu": 0.08, "Zn": 0.38}, "mean_basin_volumes_Å3": {"Pd": 16.4, "Cu": 11.9, "Zn": 11.6}}, "structure": {"cell": {"a": 4.554, "b": 4.374, "c": 4.617, "beta": 120}, "sites": [["Pd", "2e", 0.1813, 0.25, 0.489], ["Cu", "2e", 0.5053, 0.25, 0.1511], ["Zn", "2e", 0.8341, 0.25, 0.8236]], "relaxed_in": "r²SCAN", "starting_structure": "a calculated one from the Alexandria database"}, "ground_state": {"method": "r²SCAN", "program": "our DFT code", "energy_above_hull_meV_per_atom": 105, "magnetic_order": "none"}, "run_times": {"this_property": ["Our DFT code, r²SCAN single point with Bader charges (6 atoms, 1,188 k-points): 32 s on 4 vCPUs (Intel Xeon)."]}}